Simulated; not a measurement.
{"formula": "InGa3As4", "space_group": "P-43m", "property": "phonon spectrum", "method": {"name": "harmonic phonons by finite displacements in r²SCAN+rVV10", "program": "The DFT code for the forces and phonopy 4.13 for the interpolation, with our own scripts for the force constants and sums", "known_error": "In our tests of r²SCAN on insulators without moments, the highest optical frequency at Γ, without any longitudinal shift, was typically 1.3% from the measured one (91 crystals) and the entropy at 298 K 1.2% (62), with nine in ten within about 6 and 4%, but one soft polar mode was 30% too low."}, "notes": ["The force constants are from frozen waves at 4 distinct wavevectors, on a superlattice that is at least 11 Å across.", "The LO–TO splitting is from Born charges and ε∞ found by perturbation theory with r²SCAN.", "The optical frequencies at Γ are without the shift of the longitudinal modes.", "The sums over the modes are given whether or not the crystal survives to each temperature, and leave out anharmonicity and thermal expansion.", "An instability between the calculated wavevectors could be missed, as could a weak one to a uniform strain.", "The Debye temperature is that of a Debye spectrum with the same mean frequency, and can lie far from the usual one, which rests on the sound waves.", "The dispersion's lines are in the reciprocal axes of the conventional cell, and run from Γ up to the wave that doubles the primitive cell. A point with * is interpolated, which is least sure for the lowest branches, and can make a real mode imaginary. At ζ = 0 the longitudinal modes have their shift for that direction."], "caution": "The crystal's structure or ground state is in some doubt; see the notes after the results.", "structure": {"cell": {"a": 5.757}, "sites": [["In", "1a", 0, 0, 0], ["Ga", "3c", 0, 0.5, 0.5], ["As", "4e", 0.2596, 0.2596, 0.2596]], "relaxed_in": "r²SCAN+rVV10", "starting_structure": "an ordered model of a disordered alloy, made by putting other elements into a structure from the Materials Project or the Crystallography Open Database and relaxing it with the learned potential PET-OMat"}, "values": {"has_imaginary_modes": false, "highest_frequency_cm-1": 276, "optical_frequencies_at_gamma_cm-1": [65, 65, 65, 78, 78, 78, 212, 212, 218, 218, 218, 225, 237, 237, 237, 244, 244, 244, 255, 255, 255], "highest_longitudinal_frequency_at_gamma_cm-1": 276, "frequencies_at_zone_boundary_cm-1": {"R": [51, 51, 51, 59, 59, 59, 59, 59, 190, 190, 190, 206, 225, 225, 225, 235, 243, 243, 243, 248, 248, 248, 253, 253], "X": [59, 59, 68, 68, 83, 96, 104, 104, 123, 128, 190, 190, 192, 198, 239, 239, 240, 240, 248, 248, 251, 252, 265, 269], "M": [63, 63, 70, 71, 87, 97, 97, 101, 147, 150, 150, 163, 223, 223, 225, 231, 239, 239, 241, 250, 254, 258, 258, 263]}, "dispersion_cm-1": {"(ζ, 0, 0)": {"ζ = 0": [0, 0, 0, 65, 65, 65, 78, 78, 78, 212, 212, 217, 217, 218, 225, 237, 237, 237, 244, 244, 245, 255, 255, 276], "ζ = 1/8*": [20, 20, 32, 67, 67, 68, 80, 80, 81, 198, 208, 214, 214, 216, 234, 237, 237, 240, 244, 244, 248, 254, 254, 275], "ζ = 1/4*": [38, 38, 64, 70, 70, 75, 87, 88, 88, 177, 201, 205, 205, 208, 237, 237, 243, 243, 244, 245, 251, 251, 254, 274], "ζ = 3/8*": [52, 52, 70, 70, 80, 93, 96, 99, 99, 152, 194, 195, 195, 201, 238, 238, 242, 242, 249, 249, 249, 250, 261, 272], "ζ = 1/2": [59, 59, 68, 68, 83, 96, 104, 104, 123, 128, 190, 190, 192, 198, 239, 239, 240, 240, 248, 248, 251, 252, 265, 269]}, "(ζ, ζ, 0)": {"ζ = 0": [0, 0, 0, 65, 65, 65, 78, 78, 78, 212, 212, 217, 217, 218, 225, 237, 237, 237, 244, 244, 245, 255, 255, 276], "ζ = 1/8*": [23, 30, 47, 67, 70, 71, 80, 82, 85, 193, 197, 209, 212, 224, 232, 237, 239, 240, 244, 248, 248, 253, 254, 273], "ζ = 1/4*": [42, 57, 71, 75, 80, 83, 90, 92, 101, 167, 174, 194, 204, 224, 231, 237, 241, 242, 248, 251, 251, 255, 255, 266], "ζ = 3/8*": [56, 69, 72, 78, 81, 91, 96, 102, 125, 152, 158, 176, 210, 223, 229, 238, 239, 244, 244, 250, 252, 257, 259, 262], "ζ = 1/2": [63, 63, 70, 71, 87, 97, 97, 101, 147, 150, 150, 163, 223, 223, 225, 231, 239, 239, 241, 250, 254, 258, 258, 263]}, "(ζ, ζ, ζ)": {"ζ = 0": [0, 0, 0, 65, 65, 65, 78, 78, 78, 212, 212, 217, 217, 218, 225, 237, 237, 237, 244, 244, 245, 255, 255, 276], "ζ = 1/8*": [29, 29, 60, 68, 68, 76, 80, 87, 87, 190, 190, 198, 222, 222, 230, 237, 239, 239, 248, 249, 249, 254, 254, 271], "ζ = 1/4*": [48, 48, 69, 69, 78, 84, 97, 97, 120, 169, 169, 181, 221, 221, 227, 240, 240, 240, 250, 250, 251, 256, 256, 261], "ζ = 3/8*": [53, 53, 63, 63, 67, 67, 76, 76, 167, 180, 180, 192, 222, 222, 227, 242, 242, 243, 245, 249, 249, 250, 255, 255], "ζ = 1/2": [51, 51, 51, 59, 59, 59, 59, 59, 190, 190, 190, 206, 225, 225, 225, 235, 243, 243, 243, 248, 248, 248, 253, 253]}}, "density_of_states": {"bin_width_cm-1": 20, "percent_of_modes": [0, 1, 6, 15, 11, 3, 2, 3, 5, 5, 6, 13, 28, 4]}, "mean_frequency_cm-1": 172, "mean_frequency_by_element_cm-1": {"In": 132, "Ga": 171, "As": 184}, "debye_temperature_of_the_mean_frequency_K": 331, "widest_gap_cm-1": 0, "zero_point_energy_meV_per_atom": 32.1, "vibrational_free_energy_meV_per_atom": {"50 K": 31, "100 K": 27, "200 K": 8, "298 K": -22, "600 K": -157, "1000 K": -395}, "vibrational_entropy_J_per_K_mol_atoms": {"50 K": 4.1, "100 K": 11.8, "200 K": 24.8, "298 K": 33.8, "600 K": 50.6, "1000 K": 63.2}, "isochoric_heat_capacity_J_per_K_mol_atoms": {"50 K": 7.3, "100 K": 15.2, "200 K": 21.6, "298 K": 23.3, "600 K": 24.5, "1000 K": 24.8}, "isochoric_specific_heat_at_298_K_J_per_g_K": 0.299, "mean_on_site_force_constant_N_per_m": {"In": 157, "Ga": 144, "As": 174}, "rms_displacement_along_one_axis_at_298_K_Å": {"In": 0.099, "Ga": 0.096, "As": 0.089}, "rms_displacement_along_one_axis_at_0_K_Å": {"In": 0.04, "Ga": 0.044, "As": 0.041}}, "ground_state": {"method": "r²SCAN+rVV10", "program": "dft", "energy_above_hull_meV_per_atom": 20, "magnetic_order": "none"}, "notes_on_the_results": {"notes": ["The zone's boundary is listed only where a wave doubles the cell. The softest mode there has 51% of its kinetic energy on In, 37% on As and 12% on Ga. In moves furthest.", "The spectrum has no gap wider than 6 cm⁻¹.", "The remaining notes are on the crystal's structure and ground state.", "At its size, the gap in r²SCAN+rVV10 is typically 20 to 40% too narrow, by our tests, and can be under half the real one."]}, "run_times": {"this_property": ["r²SCAN+rVV10 single point (8 atoms, 432 k-points): 14 s on 4 vCPUs (AMD EPYC).", "r²SCAN+rVV10 single point, 14 runs: from 20 s (8 atoms, 432 k-points) to 60 s (16 atoms, 216 k-points) on 16 vCPUs (AMD EPYC), summing to 10 min.", "r²SCAN DFPT permittivity and Born charges with their ground state (8 atoms, 256 k-points, further k-points of its own for the field's response): 20 s on 16 vCPUs (AMD EPYC).", "phonopy, phonon spectrum and thermal properties from given force constants (8 atoms): 1 s on 4 vCPUs (AMD EPYC).", "phonopy, phonon density of states from given force constants (8 atoms): 3 s on 4 vCPUs (AMD EPYC).", "phonopy, phonon dispersion from given force constants (8 atoms): 2 s on 4 vCPUs (AMD EPYC).", "Together these used 2.8 vCPU-hours."]}}